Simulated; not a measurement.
{"formula": "ZnTe", "space_group": "P6_3mc", "property": "point defect", "of": {"defect": "Cu on Zn's site", "site": ["Zn", "2b", "1/3", "2/3", 0.1248]}, "method": {"name": "HSE06 supercell at one k-point, with the atoms held where r²SCAN+rVV10 left them after a search in PBEsol, and corrected for its size", "program": "VASP 6.6.1, with our DFT code for the band gap and the permittivities, and pydefect 0.10.1 for the correction", "known_error": "Twelve levels of V to Ni in five semiconductors, none an oxide or halide, lay 0.2 eV too near the valence band on average and up to 0.75; it binds localised holes less deeply than our study in r²SCAN, by up to 2 eV in the widest gaps."}, "notes": ["Charges from +1 to −3 were calculated, in a supercell of 112 atoms whose images lie 11.4 Å apart. There, at one mean-value k-point, away from Γ, VASP relaxed 17 defect structures with PBEsol, and then, with r²SCAN+rVV10, the best at each charge that the defect held. A relaxation stops, often at its first step in the second functional, once it is predicted to gain under 4 meV more in the first or 8 meV in the second, and that gain is counted. One that runs out of steps may have up to 50 meV left. The size correction (after Kumagai and Oba) uses a static permittivity of 10.2 to 10.3 by axis. Of three sites it is on the one that is lowest at a charge of −1, by 0.01 and 0.02 eV in PBEsol. Its other charges were started only there, and on another site its levels may differ. Of the four sites that Zn has, only three were calculated.", "Where Cu has a partly filled d or f shell, its levels are less sure, since its structures and spins come from semilocal functionals, and a hybrid too can misplace such a shell.", "Only the nearest neighbours are listed, so longer bonds may be left out.", "The remaining notes are on the crystal's structure and ground state.", "A crystal with this formula and space group has been made, but this one began from another, predicted structure, and needn't have the same arrangement of atoms.", "The gap in r²SCAN+rVV10 is typically 20 to 30% too narrow, by our tests.", "With spin–orbit coupling a gap in r²SCAN+rVV10 is usually too narrow, so it needn't be nearer the real one than the gap without."], "caution": "Some of these results are doubtful; see the notes after them.", "structure": {"cell": {"a": 4.297, "c": 28.127}, "sites": [["Zn", "2a", 0, 0, 0], ["Zn", "2b", "1/3", "2/3", 0.1248], ["Zn", "2b", "1/3", "2/3", 0.3752], ["Zn", "2b", "1/3", "2/3", 0.7499], ["Te", "2a", 0, 0, 0.0936], ["Te", "2b", "1/3", "2/3", 0.2184], ["Te", "2b", "1/3", "2/3", 0.4687], ["Te", "2b", "1/3", "2/3", 0.8438]], "relaxed_in": "r²SCAN+rVV10", "starting_structure": "a guess, made by putting other elements into another crystal's structure, and relaxing or resizing it with learned potentials"}, "values": {"host_band_gap_eV": 2.33, "stable_charges": [0, -1], "further_charges_may_be_stable": true, "transition_levels": [{"charges": "0/-1", "above_valence_band_eV": 0.3, "below_conduction_band_eV": 2.02}]}, "measured": ["Measured on ZnTe (F-43m): defect level above the valence band 0.15 eV (for Cu, acceptor, Zn site).", "Measured on ZnTe (F-43m): defect level above the valence band 150 meV (for Cu, acceptor).", "Measured on ZnTe (F-43m): defect level above the valence band 148 meV (for Cu, acceptor)."], "ground_state": {"method": "r²SCAN+rVV10", "program": "our DFT code", "energy_above_hull_meV_per_atom": 0, "magnetic_order": "none"}, "notes_on_the_results": {"notes": ["VASP then ran HSE06 on four of the defect's structures and on the perfect cell, with the atoms held. Those are the states that were stable in r²SCAN or might become so, with any other spin that lay lowest in PBEsol but that neither of the two could hold, and the hybrid hasn't tested any other charge. The valence-band top is the perfect cell's highest level, moved by r²SCAN's step from its k-point to the true top, and the gap of 2.3 eV is HSE06's by our DFT code. These values leave out spin–orbit coupling, which narrows the ground state's gap by 0.27 eV.", "As the Fermi level rises through the gap, the defect's charge goes from 0 to −1. (0/−1) lies 0.30 eV above the valence-band top and 2.02 eV below the conduction-band bottom. No positive state was found to be stable in the gap (but no starting structure put a second hole into the first one's distortion).", "Counting from the valence-band top, the study from r²SCAN+rVV10's energies, in the same gap, has (0/−1) at 0.55 eV. That study's energy at a charge of 0 isn't plain r²SCAN's, whose self-interaction tends to spread a carrier. The trapped hole's energy is taken from its orbital, as calculated in the same structure without that carrier.", "At a charge of −1, it has 4 Te at 2.55 Å, where Zn had 4 Te at 2.63 Å. At a charge of 0, with one unpaired electron and 47% of the atoms' spin on one Cu and two Te, it has 4 Te at 2.57 Å, where Zn had 4 Te at 2.63 Å.", "With self-interaction taken out, the study in r²SCAN traps a hole 0.55 eV from the valence-band top, at a charge of 0. Methods can differ by half an eV or more on such a carrier, even on one structure.", "Another form of this crystal is 1 meV per atom lower, so this one may be unstable to a distortion that this supercell can't hold."]}, "run_times": {"this_property": ["Our DFT code, r²SCAN single point, 2 runs (16 atoms): 14 s (27 k-points) and 42 s (162 k-points) on 4 vCPUs (AMD EPYC).", "Our DFT code, r²SCAN single point with band energies (16 atoms, 27 k-points, bands at 32 k-points): 18 s on 16 vCPUs (AMD EPYC).", "Our DFT code, r²SCAN single point with band energies (16 atoms, 27 k-points, bands at 3 k-points): 12 s on 4 vCPUs (AMD EPYC).", "Our DFT code, HSE06 single point with band energies (16 atoms, 27 k-points, bands at 1 k-point): 2.3 min on 16 vCPUs (Intel Xeon).", "Our DFT code, r²SCAN single point with band energies (16 atoms, 49 k-points, bands at 4 k-points): 15 s on 4 vCPUs (Intel Xeon).", "Our DFT code, r²SCAN DFPT Γ-point phonons, permittivity and Born charges with their ground state (16 atoms, 49 k-points, 200-point k-mesh for the density and further k-points of its own for the field's response): 2.6 min on 16 vCPUs (Intel Xeon).", "pydefect, finite-size charge corrections, 25 runs: 2 to 6 s each on 4 vCPUs (AMD EPYC), summing to 79 s.", "Its runs, timed or not, include those on the perfect crystal, and the semilocal search for the defect's structures."]}}